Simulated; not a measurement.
{"formula": "Gd3Si2S8Cl", "space_group": "C2/c", "property": "relaxed structure and formation energy", "method": {"name": "r²SCAN", "program": "dft", "known_error": "On compounds other than oxides and halides in our tests, it missed measured formation enthalpies by 0.06 eV per atom and volumes by 1.6% on average. Its competing phases and elements may have used any of our builds. Put on one zero, their energies agreed within 0.13 meV per atom in nine of ten, but about one magnetic run in fifty ended in another state."}, "notes": ["A learned potential took the relaxation's first steps, and DFT finished it. No distortion of lower symmetry was looked for, except any that an order of spins or orbitals brings, so the crystal may be unstable against one.", "The hull is built from a list of measured and predicted phases of these elements, in the same method. Most of those were relaxed by a learned potential and then loosely by DFT, which in a few left the potential's cell as it was.", "A label such as Gd1 counts that element's sites, in the structure's order.", "Our list of phases has no other structure of this formula, so none was compared.", "The gap in r²SCAN is typically 20 to 30% too narrow, by our tests.", "r²SCAN can choose the wrong magnetic order, or give one to a crystal that really has none."], "caution": "Some of these results are doubtful; see the notes after them.", "structure": {"cell": {"a": 15.877, "b": 7.413, "c": 10.872, "beta": 101.67}, "sites": [["Gd", "4e", 0, 0.1523, 0.25], ["Gd", "8f", 0.2047, 0.3723, 0.6789], ["Si", "8f", 0.1556, 0.0387, 0.0197], ["S", "8f", 0.0691, 0.1747, 0.5271], ["S", "8f", 0.141, 0.2611, 0.1361], ["S", "8f", 0.1413, 0.0955, 0.8262], ["S", "8f", 0.218, 0.4398, 0.411], ["Cl", "4e", 0, 0.5066, 0.25]], "relaxed_in": "r²SCAN", "before_relaxation": {"source": "a guess, made by putting other elements into another crystal's structure, and relaxing or resizing it with learned potentials", "space_group": "C2/c", "cell": {"a": 15.558, "b": 7.494, "c": 10.923, "beta": 97.15}, "sites": [["Gd", "4e", 0, 0.1233, 0.25], ["Gd", "8f", 0.1988, 0.3726, 0.6867], ["Si", "8f", 0.1598, 0.0331, 0.0306], ["S", "8f", 0.0664, 0.1619, 0.5554], ["S", "8f", 0.1442, 0.2571, 0.1418], ["S", "8f", 0.1471, 0.0859, 0.8392], ["S", "8f", 0.2147, 0.4295, 0.413], ["Cl", "4e", 0, 0.4917, 0.25]]}}, "values": {"formation_energy_eV_per_atom": -1.706, "energy_above_hull_meV_per_atom": 11, "cohesive_energy_eV_per_atom": 5.02, "band_gap_eV": 2.52, "gap_is_direct": true, "least_direct_gap_eV": 2.52, "density_g_per_cm3": 4.35, "volume_Å3_per_atom": 22.38, "magnetic_order": "antiferromagnetic", "kind_of_order_is_decided_in_this_method": false, "net_moment_μB_per_formula_unit": 0.0, "dimensions_of_bonding": 3, "is_polar": false, "nearest_neighbours_Å": {"Si–S": 2.11, "Gd–Cl": 2.63, "Gd–S": 2.84}, "neighbours": {"Gd1": "1 Cl at 2.63 Å and 6 S (2 at 2.88, 2 at 2.89 and 2 at 3.00 Å) [2 more S at 3.74 Å]", "Gd2": "8 S at 2.84 to 3.01 Å, 3 Si (1 at 3.51, 1 at 3.61 and 1 at 3.63 Å) and 1 Cl at 3.60 Å", "Si": "4 S (2 at 2.11, 1 at 2.12 and 1 at 2.13 Å) [SiS₄ tetrahedron, angles 104 to 116°]", "S1": "1 Si at 2.11 Å and 2 Gd at 2.84 and 3.00 Å", "S2, S3 and S4": "1 Si at 2.11 to 2.13 Å and 3 Gd at 2.85 to 3.01 Å", "Cl": "3 Gd (1 at 2.63 and 2 at 3.60 Å)"}, "lowest_mixture_of_other_formulas": [{"formula": "Gd4Si3S12", "space_group": "P2_1/c", "share_of_atoms": 0.848, "formation_energy_eV_per_atom": -1.624, "structure_is_from": "the Materials Project"}, {"formula": "Gd2SCl4", "space_group": "C2/c", "share_of_atoms": 0.125, "formation_energy_eV_per_atom": -2.551, "structure_is_from": "the Materials Project"}, {"formula": "SiS2", "space_group": "Ibam", "share_of_atoms": 0.027, "formation_energy_eV_per_atom": -0.759, "structure_is_from": "the Materials Project"}], "energy_above_that_mixture_meV_per_atom": 11}, "notes_on_the_results": {"notes": ["The lowest orders that were compared lie within 1 meV per magnetic atom of each other, so in this method the crystal would order only below about 10 K, if at all, unless other pairs of spins couple more strongly.", "Through its 6 S and 1 Cl, Gd1 shares edges with 4 Gd and 2 Si, and corners with 4 Gd and 2 Si. Through its 8 S and 1 Cl, Gd2 shares faces with 2 Gd, edges with 3 Gd and 3 Si, and corners with 5 Gd and 2 Si. Through its 4 S, Si shares edges with 4 Gd, and corners with 3 Gd.", "The formation energy is relative to ferromagnetic hcp Gd, diamond Si, orthorhombic S₈ and Cl₂ molecules.", "The magnetic order is undecided, since the lowest states are too close to rank with confidence.", "The band gap is direct, at the zone-boundary point k = (0, 0, 0.5). The conduction bands are as low at a point near k = (0.57, 0, 0.02), to within 0.01 eV. Here k is in the reciprocal axes of the conventional cell."]}, "run_times": {"relaxation_and_ground_state": ["The learned potential PET-OMat, first guess at the structure, which DFT may not use (28 atoms): 12 s on 4 vCPUs (AMD EPYC).", "r²SCAN single point, 25 runs (spin-polarised): from 5 s (28 atoms, 15 k-points, light settings) to 66 s (28 atoms, 72 k-points) on 16 vCPUs, summing to 8.8 min.", "r²SCAN relaxation (28 atoms, 18 k-points, spin-polarised, 9 steps): 47 s on 16 vCPUs (Intel Xeon).", "r²SCAN single point with band energies, 2 runs (28 atoms, 72 k-points, spin-polarised): 97 s (bands at 70 k-points) and 1.9 min (bands at 53 k-points) on 16 vCPUs.", "Together these used 3.5 vCPU-hours."]}}